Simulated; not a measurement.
{"formula": "Cs2AgCeCl6", "space_group": "Fm-3m", "property": "Bader charges", "method": {"name": "r²SCAN+U (U = 1 eV on Ce), with Bader's analysis of the density", "program": "our DFT code", "known_error": "In our tests on over 100 crystals, our DFT code's and VASP's mean charges of an element differed by 0.01 e in the median, and by about 0.3 e at most, in perchlorates, where our DFT code's match a calculation with all the electrons."}, "notes": ["A Bader charge is not an oxidation state: in a salt it's usually smaller, and in an alloy it also counts how the atoms share the space.", "Our own script averages the atoms' charges, and gives any maximum of the density on a bond between two like atoms of a non-metal or metalloid to those atoms.", "The remaining notes are on the crystal's structure and ground state.", "In our tests on UO₂, CeO₂ and CeF₃, the gap in r²SCAN+U was about 1 to 3 eV too narrow (against the measured gaps in Chen and Kaltsoyannis, J. Phys. Chem. C 126, 11426, 2022; Lukens et al., Chemical Science, 2023; and Itoh et al., Journal of Luminescence, 2009).", "r²SCAN+U can choose the wrong magnetic order, or give one to a crystal that really has none."], "caution": "The crystal's structure or ground state is in some doubt; see the notes after the results.", "values": {"mean_charges_e": {"Cs": 0.9, "Ag": 0.65, "Ce": 2.05, "Cl": -0.75}, "mean_basin_volumes_Å3": {"Cs": 40.9, "Ag": 19.0, "Ce": 19.6, "Cl": 34.1}}, "structure": {"cell": {"a": 10.932}, "sites": [["Cs", "8c", 0.25, 0.25, 0.25], ["Ag", "4a", 0, 0, 0], ["Ce", "4b", 0.5, 0.5, 0.5], ["Cl", "24e", 0.249, 0, 0]], "relaxed_in": "r²SCAN+U (U = 1 eV on Ce)", "starting_structure": "a calculated one from the Materials Project"}, "ground_state": {"method": "r²SCAN+U", "program": "our DFT code", "energy_above_hull_meV_per_atom": 4, "magnetic_order": "ferromagnetic", "kind_of_order_is_decided_in_this_method": false}, "notes_on_the_results": {"notes": ["The remaining notes are on the crystal's structure and ground state.", "The magnetic order is undecided, since the lowest states are too close to rank with confidence. The spins lie 7.7 Å or more apart and hardly couple, so they would be paramagnetic at all but the lowest temperatures."]}, "run_times": {"this_property": ["Our DFT code, r²SCAN+U single point with Bader charges (10 atoms, 128 k-points, spin-polarised): 26 s on 4 vCPUs (AMD EPYC)."]}}